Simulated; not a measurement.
{"formula": "Nb5Pd4P4", "space_group": "I4/m", "property": "electron–phonon coupling and superconductivity", "method": {"name": "Harmonic phonons and their coupling to the electrons by linear response in r²SCAN, without spin–orbit coupling, and then the isotropic Eliashberg equations, with an assumed μ* of 0.13, the conventional value (arXiv:cond-mat/9604124), which we take at the phonons' root mean square energy", "program": "dft", "known_error": "In our tests on 39 superconductors it gave 0.3 to 5.5 times the measured transition temperature, and typically 1.3 times, on 20 its λ was typically 1.5 times the value inferred from experiment, and a few metals that hardly superconduct, or don't, got transitions of up to 12 K."}, "notes": ["The mesh of phonons stands for a supercell 18 Å wide. The electrons' smearing of 0.4 eV, with which the phonons were calculated, can hide a weak charge-density wave. For the sums over the Fermi surface, the phonons and their coupling were interpolated onto a much denser mesh.", "Our own script gets the gap at 0 K, which is Δ and not 2Δ, from the isotropic transition by Mitrović's fit, the coherence length from that gap, and the penetration depth from λ and the plasma energy, as means over directions for a crystal without defects."], "caution": "Some of these results are doubtful; see the notes after them.", "values": {"electron_phonon_coupling_lambda": 0.43, "lambda_by_the_element_that_moves": {"Nb": 0.18, "Pd": 0.17, "P": 0.08}, "three_lowest_branches_share_of_lambda_percent": 16, "most_strongly_coupled_share_of_the_zone_that_gives_half_of_lambda_percent": 41, "superconducting_temperature_K": 0.51, "superconducting_temperature_at_other_mu_star_K": {"0.10": 1.1, "0.16": 0.19}, "superconducting_temperature_anisotropic_K": 0.6, "superconducting_temperature_by_mcmillans_formula_K": 0.59, "superconducting_temperature_by_allen_and_dynes_formula_K": 0.6, "superconducting_gap_meV": 0.077, "london_penetration_depth_nm": 89, "coherence_length_nm": 600, "sommerfeld_coefficient_with_phonon_enhancement_mJ_per_K2_per_mol_of_formula_units": 18, "states_of_both_spins_at_fermi_level_per_eV_per_atom": 0.41, "plasma_energy_eV": 2.6, "root_mean_square_fermi_speed_1e6_m_per_s": 0.31, "coupling_weighted_logarithmic_mean_phonon_energy_meV": 18, "coupling_weighted_root_mean_square_phonon_energy_meV": 22, "lambda_times_mean_square_phonon_energy_meV2": 220, "phonon_energy_below_which_half_of_lambda_lies_meV": 17, "highest_phonon_energy_meV": 50}, "structure": {"cell": {"a": 10.383, "c": 3.623}, "sites": [["Nb", "2a", 0, 0, 0], ["Nb", "8h", 0.3125, 0.3778, 0], ["Pd", "8h", 0.1155, 0.5955, 0], ["P", "8h", 0.0594, 0.2437, 0]], "relaxed_in": "r²SCAN", "starting_structure": "a measured one from the Crystallography Open Database"}, "ground_state": {"method": "r²SCAN", "program": "dft", "energy_above_hull_meV_per_atom": 18, "magnetic_order": "none"}, "notes_on_the_results": {"notes": ["The anisotropic transition temperature is from equations that let the gap vary over the Fermi surface, and follow the density of states away from the Fermi level. At a quarter of that temperature, the middle 90% of the states at the Fermi level have gaps of 0.065 to 0.112 meV, a spread of 54% of their mean. With a transition under 1 K, that spread is unsure, and isn't among the values.", "With an eighth of the points on the mesh for the Fermi surface, λ comes out within 1%, and the transition within 0.1 K. The full mesh's density of states is within 3% of the converged one. The phonons' own mesh wasn't refined."]}, "run_times": {"this_property": ["r²SCAN single point (13 atoms, 81 k-points): 7 s on 4 vCPUs (AMD EPYC).", "r²SCAN single point (13 atoms, 648 k-points): 8 s on 16 vCPUs (Intel Xeon).", "r²SCAN relaxation (13 atoms, 180 k-points, 3 steps): 13 s on 16 vCPUs (Intel Xeon).", "r²SCAN DFPT electron–phonon coupling with its ground state, Boltzmann resistivity and Eliashberg equations (13 atoms, 192 k-points, 24-point q-mesh, 3,000-point fine k- and q-mesh): 27 min on 60 vCPUs (AMD EPYC).", "Together these used 27 vCPU-hours."]}}